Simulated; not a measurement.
{"formula": "Pb2OClF", "space_group": "Cmme", "property": "band gap", "method": {"name": "HSE06, without phonons or spin–orbit coupling, but for the values that name the coupling", "program": "dft", "known_error": "In our tests on ten halides of Tl or Pb, HSE06 without spin–orbit coupling missed the measured gap by 0.3 eV on average, either way."}, "notes": ["HSE06's band edges were sought on its k-mesh, at points where the ground state's bands lie at or near their edges, and where its own levels pointed to a narrower gap. So a place that symmetry doesn't fix is usually taken from those bands, and is only rough.", "The change that spin–orbit coupling makes to the gap is from HSE06 made self-consistent with it.", "In our tests on five halides of Tl or Pb, HSE06's gap with the coupling was 0.4 to 1.0 eV narrower than the measured one.", "Coordinates of k are in the reciprocal axes of the conventional cell."], "values": {"band_gap_eV": 3.56, "gap_type": "indirect", "valence_top_at": "near k = (0.55, 0.03, 0.5)", "conduction_bottom_at": "Γ", "least_direct_gap_eV": 3.64, "least_direct_gap_at": "Γ", "band_gap_with_spin_orbit_eV": 3.39, "least_direct_gap_with_spin_orbit_eV": 3.47}, "structure": {"cell": {"a": 5.757, "b": 12.635, "c": 5.784}, "sites": [["Pb", "8m", 0, 0.1025, 0.2204], ["O", "4a", 0.25, 0, 0], ["Cl", "4g", 0, 0.25, 0.7845], ["F", "4b", 0.25, 0, 0.5]], "relaxed_in": "r²SCAN", "starting_structure": "a measured one from the Crystallography Open Database"}, "ground_state": {"method": "r²SCAN", "program": "dft", "energy_above_hull_meV_per_atom": 0, "band_gap_eV": 3.01, "band_gap_with_spin_orbit_eV": 2.84, "magnetic_order": "none"}, "run_times": {"this_property": ["HSE06 single point with band energies, 2 runs (10 atoms): 10 s (3×3×3 k-mesh, bands at 1 k-point) and 15 s (36 k-points, bands at 5 k-points) on 16 vCPUs (AMD EPYC).", "HSE06+SOC single point with band energies (10 atoms, 3×3×3 k-mesh, bands at 1 k-point): 2.4 min on 16 vCPUs (Intel Xeon).", "Together these used 45 vCPU-minutes."]}}